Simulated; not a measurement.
{"formula": "AgBr", "space_group": "Fm-3m", "property": "the electronic permittivity and Born charges in a chosen functional, on the same structure", "method": {"name": "the electrons' response, starting from the crystal as relaxed in r²SCAN", "program": "our DFT code", "settings": {"functional": "hse06"}, "run_in": "HSE06", "as_run": ["Our DFT code calculated the response to a field by perturbation theory in HSE06, on the structure from r²SCAN."], "by_quantity": ["birefringence: HSE06, on the structure from r²SCAN, of the electrons alone, at long wavelengths; in size", "electronic permittivity: HSE06, on the structure from r²SCAN", "refractive index: HSE06, on the structure from r²SCAN, of the electrons alone, at long wavelengths"], "in_general": "Perturbation theory in the chosen functional, with no U, gives the electrons' response to a uniform field, with local fields and exchange and correlation. The structure and magnetic order stay the ground state's, so a difference between functionals is the electrons' alone. Against about 20 crystals' measurements, the mean permittivity in PBEsol was typically 10% high, in r²SCAN 4% high and in HSE06 2% off, more at narrow gaps. Our DFT code, or in a repeat VASP, gives the permittivity and the Born charges, and our own scripts impose the crystal's symmetry and the charges' sum rule, and take square roots for the indices."}, "notes": ["Our DFT code calculated the response to a field by perturbation theory in HSE06, on the structure from r²SCAN."], "values": {"electronic_permittivity_in_HSE06": 4.87, "refractive_index_in_HSE06": 2.207, "birefringence_in_HSE06": 0}, "structure": {"cell": {"a": 5.785}, "sites": [["Ag", "4a", 0, 0, 0], ["Br", "4b", 0.5, 0.5, 0.5]], "relaxed_in": "r²SCAN", "starting_structure": "a measured one from the Crystallography Open Database"}, "notes_on_the_results": {"notes": ["Electronic permittivity ε∞, with the ions held: 4.87. Well below the gap and above the vibrations, the mean gives a refractive index of 2.207.", "Born charges in e, as means over directions: Ag +1.51, Br −1.51."]}, "run_times": {"this_calculation": ["Our DFT code, HSE06 single point (2 atoms, 4×4×4 k-mesh): 7 s on 16 vCPUs (Intel Xeon).", "Our DFT code, HSE06 DFPT permittivity and Born charges with their ground state (2 atoms, 4×4×4 k-mesh, 4×4×4 k-mesh for the field's response in a reduced basis, 3×3×3 k-mesh for the exact exchange in that response): 15 s on 16 vCPUs (Intel Xeon).", "Together these used 5.9 vCPU-minutes."]}}